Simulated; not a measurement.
{"formula": "C13H18N4O2S", "space_group": "P-1", "property": "relaxed structure and formation energy", "method": {"name": "r²SCAN+rVV10", "program": "dft", "known_error": "On molecular and organic crystals with hydrogen in our tests, none with a Hubbard U, it put 14 formation energies 0.1 eV per atom below their measured enthalpies, and made volumes 5% too small, on average. Its competing phases and elements may have used any of our builds. Put on one zero, their energies agreed within 0.13 meV per atom in nine of ten, but about one magnetic run in fifty ended in another state."}, "notes": ["The hull is built from a list of measured and predicted phases of these elements, in the same method. Most of those were relaxed by a learned potential and then loosely by DFT, which in a few left the potential's cell as it was.", "The formation energy leaves out zero-point energy, which matters with so much hydrogen, and in our tests those of compounds rich in N–H bonds lay 0.06 to 0.19 eV per atom below their measured enthalpies.", "The cohesive energy is relative to free atoms, and not to free molecules.", "An organic compound can lie far above the hull and still keep, since its bonds change only over high barriers.", "The groups are judged by their atoms' distances, and leave out bonds to metals.", "A label such as C1 counts that element's sites, in the structure's order.", "The formation energy is relative to graphite, H₂ molecules, O₂ molecules, N₂ molecules and orthorhombic S₈.", "Our list of phases has no other structure of this formula, so none was compared.", "In a crystal of molecules, the gap in r²SCAN+rVV10 was typically 35 to 45% narrower than by G₀W₀ in our tests."], "values": {"formation_energy_eV_per_atom": -0.135, "energy_above_hull_meV_per_atom": 223, "cohesive_energy_eV_per_atom": 4.61, "band_gap_eV": 3.52, "gap_is_direct": false, "least_direct_gap_eV": 3.55, "density_g_per_cm3": 1.36, "volume_Å3_per_atom": 9.45, "magnetic_order": "none", "covalent_groups_of_non_metals_per_formula_unit": {"C11H15N3O2S": 1, "C2H3N": 1}, "dimensions_of_bonding": 0, "is_polar": false, "nearest_neighbours_Å": {"H–O": 1.0, "H–N": 1.02, "C–H": 1.08, "C–N": 1.15, "C–O": 1.35, "C–C": 1.39, "C–S": 1.7}, "neighbours": {"C1 and C12": "1 O at 1.35 to 1.36 Å and 2 C at 1.39 to 1.41 Å", "C2, C3 and C10": "1 H at 1.08 Å and 2 C at 1.39 to 1.40 Å (C–C–C 119 to 122°)", "C4": "3 C (1 at 1.40, 1 at 1.41 and 1 at 1.48 Å)", "C5": "1 N at 1.28 Å and 2 C at 1.48 and 1.49 Å", "C6 and C7": "3 H at 1.09 Å and 1 C at 1.44 to 1.49 Å", "C8": "2 N at 1.33 and 1.36 Å (116° apart) and 1 S at 1.70 Å", "C9": "1 N at 1.15 Å and 1 C at 1.44 Å (N–C–C 179°)", "C11": "3 H at 1.09 Å and 1 N at 1.45 Å", "C13": "3 H at 1.09 Å and 1 O at 1.43 Å", "H1, H2, H3, H4, H5, H7, H9, H10, H11, H12, H13, H14, H15, H16 and H17": "1 C at 1.08 to 1.09 Å", "H6": "1 N at 1.02 Å, facing 1 O at 2.86 Å (N–H···O 114°, beyond van der Waals contact)", "H8": "1 N at 1.02 Å, facing 1 N at 2.08 Å (N–H···N 148°)", "H18": "1 O at 1.00 Å, facing 1 S at 2.12 Å (O–H···S 177°)", "O1": "2 C at 1.36 and 1.43 Å (117° apart)", "O2": "1 H at 1.00 Å and 1 C at 1.35 Å", "N1": "1 H at 1.02 Å, 1 C at 1.36 Å and 1 N at 1.36 Å (C–N–N 120°)", "N2": "1 C at 1.28 Å and 1 N at 1.36 Å (C–N–N 118°)", "N3": "1 H at 1.02 Å and 2 C at 1.33 and 1.45 Å (C–N–C 124°)", "N4": "1 C at 1.15 Å", "S": "1 C at 1.70 Å"}, "lowest_mixture_of_other_formulas": [{"formula": "NH3·H2O", "space_group": "Pbca", "share_of_atoms": 0.368, "formation_energy_eV_per_atom": -0.675}, {"formula": "C", "share_of_atoms": 0.342}, {"formula": "(NH4)2S", "space_group": "Fm-3m", "share_of_atoms": 0.289, "formation_energy_eV_per_atom": -0.377, "structure_is_from": "OQMD"}], "energy_above_that_mixture_meV_per_atom": 223}, "structure": {"cell": {"a": 7.439, "b": 9.208, "c": 11.617, "alpha": 80.27, "beta": 71.31, "gamma": 72.91}, "sites": [["C", "2i", 0.0315, 0.2864, 0.4481], ["C", "2i", 0.0762, 0.3206, 0.5464], ["C", "2i", 0.0662, 0.6668, 0.3414], ["C", "2i", 0.1542, 0.7345, 0.5382], ["C", "2i", 0.1909, 0.7879, 0.64], ["C", "2i", 0.187, 0.9518, 0.6317], ["C", "2i", 0.2396, 0.0378, 0.1277], ["C", "2i", 0.244, 0.4637, 0.8464], ["C", "2i", 0.2476, 0.9262, 0.0515], ["C", "2i", 0.2509, 0.6863, 0.3251], ["C", "2i", 0.2784, 0.4507, 0.0504], ["C", "2i", 0.2947, 0.7213, 0.4239], ["C", "2i", 0.3582, 0.266, 0.3214], ["H", "2i", 0.0296, 0.6449, 0.2638], ["H", "2i", 0.0449, 0.023, 0.623], ["H", "2i", 0.0973, 0.1215, 0.144], ["H", "2i", 0.1556, 0.4023, 0.1022], ["H", "2i", 0.2205, 0.3335, 0.5364], ["H", "2i", 0.2106, 0.5088, 0.6738], ["H", "2i", 0.2131, 0.9799, 0.7115], ["H", "2i", 0.2365, 0.6458, 0.9256], ["H", "2i", 0.2611, 0.9812, 0.2145], ["H", "2i", 0.2897, 0.5325, 0.1036], ["H", "2i", 0.3538, 0.0973, 0.0819], ["H", "2i", 0.2973, 0.9803, 0.5493], ["H", "2i", 0.3669, 0.3789, 0.3326], ["H", "2i", 0.3599, 0.6782, 0.2366], ["H", "2i", 0.4173, 0.1828, 0.3876], ["H", "2i", 0.4132, 0.3587, 0.0337], ["H", "2i", 0.4421, 0.2347, 0.2296], ["H", "2i", 0.4464, 0.2569, 0.6713], ["O", "2i", 0.1603, 0.2657, 0.3355], ["O", "2i", 0.4696, 0.7455, 0.4149], ["N", "2i", 0.2231, 0.5545, 0.7437], ["N", "2i", 0.2178, 0.7047, 0.7365], ["N", "2i", 0.2501, 0.5312, 0.9368], ["N", "2i", 0.2553, 0.836, 0.9909], ["S", "2i", 0.2595, 0.2752, 0.8528]], "relaxed_in": "r²SCAN+rVV10", "before_relaxation": {"source": "a measured one from the Crystallography Open Database", "space_group": "P-1", "cell": {"a": 7.623, "b": 9.4, "c": 11.803, "alpha": 80.12, "beta": 71.56, "gamma": 74.73}, "sites": [["C", "2i", 0.0175, 0.2824, 0.4495], ["C", "2i", 0.0626, 0.3174, 0.5454], ["C", "2i", 0.0766, 0.668, 0.3457], ["C", "2i", 0.1634, 0.737, 0.538], ["C", "2i", 0.2049, 0.7885, 0.6378], ["C", "2i", 0.2096, 0.9482, 0.6288], ["C", "2i", 0.2275, 0.0341, 0.1212], ["C", "2i", 0.2445, 0.4698, 0.8399], ["C", "2i", 0.2503, 0.9202, 0.0459], ["C", "2i", 0.2567, 0.6853, 0.3305], ["C", "2i", 0.2691, 0.4537, 0.0439], ["C", "2i", 0.3012, 0.7207, 0.4269], ["C", "2i", 0.3359, 0.2636, 0.3237], ["H", "2i", 0.0469, 0.6454, 0.2794], ["H", "2i", 0.0871, 0.0104, 0.6226], ["H", "2i", 0.0938, 0.0859, 0.1459], ["H", "2i", 0.1581, 0.4107, 0.0824], ["H", "2i", 0.1857, 0.331, 0.5363], ["H", "2i", 0.2208, 0.5238, 0.6773], ["H", "2i", 0.2347, 0.9678, 0.7004], ["H", "2i", 0.2501, 0.629, 0.9187], ["H", "2i", 0.2684, 0.9885, 0.1924], ["H", "2i", 0.2752, 0.5223, 0.0958], ["H", "2i", 0.3048, 0.1049, 0.0762], ["H", "2i", 0.3102, 0.9711, 0.5574], ["H", "2i", 0.3428, 0.3632, 0.3337], ["H", "2i", 0.35, 0.6733, 0.2551], ["H", "2i", 0.3831, 0.1921, 0.3841], ["H", "2i", 0.3845, 0.3745, 0.0309], ["H", "2i", 0.4138, 0.2373, 0.2433], ["H", "2i", 0.4554, 0.2645, 0.6514], ["O", "2i", 0.1434, 0.2611, 0.3382], ["O", "2i", 0.4747, 0.7417, 0.4195], ["N", "2i", 0.2306, 0.5597, 0.7386], ["N", "2i", 0.2317, 0.7069, 0.732], ["N", "2i", 0.2536, 0.5334, 0.9293], ["N", "2i", 0.2723, 0.8309, 0.9874], ["S", "2i", 0.2489, 0.2879, 0.8456]]}}, "measured": ["Measured at 173 K: a = 7.623 Å, b = 9.400 Å, c = 11.803 Å, α = 80.12°, β = 71.56° and γ = 74.73° (Anderson et al., Acta Crystallographica E, 2013; COD 2237214). The relaxed volume is 6.8% smaller. In the measured cell, the relaxed fractional coordinates put every atom but H within 0.17 Å of its measured place, and every H within 0.39 Å. A measured place of H is often rough, above all where it was found with X-rays, which hardly see H and put it too near the atom that it is bonded to. One C atom's nearest N in the measured crystal lies at 1.12 Å, and in the relaxed one those two lie 1.15 Å apart. Either the calculation or the measurement may be at fault, since published coordinates are often much less sure than the cell."], "notes_on_the_results": {"notes": ["DFT reaches this structure both by itself and after a learned potential has taken the relaxation's first steps. No distortion of lower symmetry was looked for, except any that an order of spins or orbitals brings, so the crystal may be unstable against one.", "Its volume ends 7% smaller than in the measured structure from which it began. The calculation leaves out thermal and zero-point expansion.", "The strongest bonds, judged by their lengths, form separate C₁₁H₁₅O₂N₃S and C₂H₃N groups, and the shortest contact between those is H–N at 2.08 Å. Between atoms other than H it is N–N at 2.99 Å.", "No moments survive from a start with parallel spins.", "The band gap is indirect, from the zone-boundary point k = (0.5, 0.5, 0) to the zone-boundary point k = (0.5, 0, 0.5). The least direct gap lies at the zone-boundary point k = (0.5, 0, 0.5). Here k is in the reciprocal axes of the conventional cell."]}, "run_times": {"relaxation_and_ground_state": ["The learned potential PET-MAD, first guess at the structure, which DFT may not use (76 atoms): 31 s on 4 vCPUs (Intel Xeon).", "r²SCAN+rVV10 single point, 2 runs (76 atoms, 12 k-points, spin-polarised): 15 s each on 16 vCPUs (AMD EPYC).", "r²SCAN+rVV10 relaxation, 3 runs (76 atoms): from 23 s (60 k-points, 2 steps) to 86 s (12 k-points, 16 steps) on 16 vCPUs, summing to 2.4 min.", "r²SCAN+rVV10 single point with band energies, 3 runs (76 atoms, 18 k-points): from 21 s (bands at 15 k-points) to 68 s (bands at 82 k-points) on 16 vCPUs, summing to 2.0 min.", "Together these used 81 vCPU-minutes."]}}